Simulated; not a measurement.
{"formula": "AgAuSb4", "space_group": "P2_1/c", "property": "Mössbauer parameters", "of": {"nucleus": "197Au"}, "method": {"name": "r²SCAN+rVV10", "program": "dft", "known_error": "Those of linear gold(I) were 11 to 38% too small, and those of square-planar gold(III) up to 1.9 mm/s off, most of all where the measured one is near zero."}, "notes": ["Spin–orbit coupling is left out, which can move the gradients at and beside Au and Sb. In our tests it moved some heavy elements' by next to nothing, and Bi's in Bi₂Se₃ by over half.", "The line was fitted to shifts from −1.47 to +2.45 mm/s, so one outside that range may be further off."], "values": {"sites": {"Au": {"isomer_shift_mm_per_s": null, "quadrupole_splitting_mm_per_s": -0.2, "Vzz_1e21_V_per_m2": -1.77, "asymmetry": 0.56, "Vzz_axis": "at 30° to its shortest bond (to Sb)"}}}, "structure": {"cell": {"a": 6.725, "b": 6.712, "c": 6.7, "beta": 90.48}, "sites": [["Ag", "2a", 0, 0, 0], ["Au", "2d", 0.5, 0, 0.5], ["Sb", "4e", 0.1248, 0.1231, 0.3787], ["Sb", "4e", 0.377, 0.6237, 0.3745]], "relaxed_in": "r²SCAN+rVV10", "starting_structure": "a calculated one from the Alexandria database"}, "ground_state": {"method": "r²SCAN+rVV10", "program": "dft", "energy_above_hull_meV_per_atom": 74, "magnetic_order": "none"}, "notes_on_the_results": {"notes": ["The parameters are for atoms at rest. Velocities are for the γ ray of 77.3 keV. The splitting has the sign of eQVzz, for the ground level's tabulated quadrupole moment Q of +547 mb (Stone, IAEA, INDC(NDS)-0833, 2021).", "At Au the isomer shift comes out as +2.71 mm/s.", "At Au, a coarser mesh of k-points changes the quadrupole splitting by 0.02 mm/s.", "By Löwdin's projections in the DFT code, Au's d orbitals hold 9.52 electrons, and dxy + dx²−y² − (dxz + dyz)/2 − dz² is −0.02, with z along the axis of Vzz. These counts move charge from anions to cations, so they compare only between sites with like neighbours, and to about 0.03 electron. A positive imbalance makes Vzz more positive, but uneven p orbitals, which aren't counted, often outweigh it.", "The isomer shift is against a source in Pt, from the density at the nucleus by a straight line that is fitted to the measured shifts of 12 sites. It misses those by nearly a fifth of their range, so the shift isn't given as a value."]}, "run_times": {"this_property": ["r²SCAN+rVV10 single point with electric field gradients (12 atoms, 600 k-points): 49 s on 16 vCPUs (Intel Xeon).", "r²SCAN+rVV10 single point with electric field gradients on a coarser k-mesh as a check (12 atoms, 288 k-points): 80 s on 4 vCPUs (Intel Xeon).", "r²SCAN+rVV10 single point (12 atoms, 288 k-points): 39 s on 16 vCPUs (Intel Xeon).", "Together these used 29 vCPU-minutes."]}}